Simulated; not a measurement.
{"formula": "C10H24Br6Ga2P2", "space_group": "P-1", "property": "electric field gradients and quadrupole couplings", "method": {"name": "r²SCAN+rVV10", "program": "dft", "known_error": "In our tests on 74 crystals, 83 quadrupole couplings of various elements lay typically 10% from the measured ones, and within 25% four times in five, though small ones can be far off."}, "notes": ["The gradients are for atoms at rest. Vzz is the tensor's principal value of largest size. A coupling is the size of eQVzz/h, for the isotope's tabulated quadrupole moment Q (Stone, IAEA, INDC(NDS)-0833, 2021). A site's number counts its element's sites in the structure's order.", "Our tests had no ²H. Where water or a CH₃, NH₃ or NH₄ group turns, a measured coupling is an average, and can be far smaller.", "The remaining notes are on the crystal's structure and ground state.", "In a crystal of molecules, the gap in r²SCAN+rVV10 was typically 35 to 45% narrower than by G₀W₀ in our tests."], "caution": "Some of these results are doubtful; see the notes after them.", "values": {"sites": {"Ga": {"Vzz_1e21_V_per_m2": -3.36, "asymmetry": 0.43, "isotope": "69Ga", "quadrupole_coupling_size_MHz": 13.9, "highest_NQR_line_MHz": 7.17}, "C1": {"Vzz_1e21_V_per_m2": 1.28, "asymmetry": 0.49}, "C2": {"Vzz_1e21_V_per_m2": 1.23, "asymmetry": 0.89}, "C3": {"Vzz_1e21_V_per_m2": 1.32, "asymmetry": 0.08}, "C4": {"Vzz_1e21_V_per_m2": 1.28, "asymmetry": 0.44}, "C5": {"Vzz_1e21_V_per_m2": 1.3, "asymmetry": 0.22}, "P": {"Vzz_1e21_V_per_m2": -3.54, "asymmetry": 0.57}, "H1": {"Vzz_1e21_V_per_m2": 2.75, "asymmetry": 0.04, "isotope": "2H", "quadrupole_coupling_size_MHz": 0.19, "highest_NQR_line_MHz": 0.145}, "H2": {"Vzz_1e21_V_per_m2": 2.63, "asymmetry": 0.05, "isotope": "2H", "quadrupole_coupling_size_MHz": 0.182, "highest_NQR_line_MHz": 0.138}, "H3": {"Vzz_1e21_V_per_m2": 2.66, "asymmetry": 0.02, "isotope": "2H", "quadrupole_coupling_size_MHz": 0.184, "highest_NQR_line_MHz": 0.139}, "H4": {"Vzz_1e21_V_per_m2": 2.67, "asymmetry": 0.05, "isotope": "2H", "quadrupole_coupling_size_MHz": 0.185, "highest_NQR_line_MHz": 0.141}, "H5": {"Vzz_1e21_V_per_m2": 2.74, "asymmetry": 0.03, "isotope": "2H", "quadrupole_coupling_size_MHz": 0.189, "highest_NQR_line_MHz": 0.144}, "H6": {"Vzz_1e21_V_per_m2": 2.67, "asymmetry": 0.03, "isotope": "2H", "quadrupole_coupling_size_MHz": 0.184, "highest_NQR_line_MHz": 0.14}, "H7": {"Vzz_1e21_V_per_m2": 2.79, "asymmetry": 0.01, "isotope": "2H", "quadrupole_coupling_size_MHz": 0.193, "highest_NQR_line_MHz": 0.145}, "H8": {"Vzz_1e21_V_per_m2": 2.76, "asymmetry": 0.04, "isotope": "2H", "quadrupole_coupling_size_MHz": 0.191, "highest_NQR_line_MHz": 0.145}, "H9": {"Vzz_1e21_V_per_m2": 2.78, "asymmetry": 0.03, "isotope": "2H", "quadrupole_coupling_size_MHz": 0.192, "highest_NQR_line_MHz": 0.146}, "H10": {"Vzz_1e21_V_per_m2": 2.7, "asymmetry": 0.03, "isotope": "2H", "quadrupole_coupling_size_MHz": 0.186, "highest_NQR_line_MHz": 0.141}, "H11": {"Vzz_1e21_V_per_m2": 2.78, "asymmetry": 0.04, "isotope": "2H", "quadrupole_coupling_size_MHz": 0.192, "highest_NQR_line_MHz": 0.146}, "H12": {"Vzz_1e21_V_per_m2": 2.77, "asymmetry": 0.03, "isotope": "2H", "quadrupole_coupling_size_MHz": 0.191, "highest_NQR_line_MHz": 0.145}, "Br1": {"Vzz_1e21_V_per_m2": 37.1, "asymmetry": 0.1, "Vzz_axis": "towards a neighbouring Ga", "isotope": "79Br", "quadrupole_coupling_size_MHz": 277, "highest_NQR_line_MHz": 139}, "Br2": {"Vzz_1e21_V_per_m2": 39.1, "asymmetry": 0.09, "Vzz_axis": "towards a neighbouring Ga", "isotope": "79Br", "quadrupole_coupling_size_MHz": 292, "highest_NQR_line_MHz": 146}, "Br3": {"Vzz_1e21_V_per_m2": 36.7, "asymmetry": 0.08, "Vzz_axis": "towards a neighbouring Ga", "isotope": "79Br", "quadrupole_coupling_size_MHz": 274, "highest_NQR_line_MHz": 137}}}, "structure": {"cell": {"a": 7.219, "b": 7.414, "c": 10.694, "alpha": 85.33, "beta": 88.46, "gamma": 80.19}, "sites": [["Ga", "2i", 0.1707, 0.2834, 0.2641], ["C", "2i", 0.0504, 0.0601, 0.8284], ["C", "2i", 0.0519, 0.0209, 0.5573], ["C", "2i", 0.2153, 0.9075, 0.8631], ["C", "2i", 0.2933, 0.8105, 0.3214], ["C", "2i", 0.4102, 0.7751, 0.2022], ["P", "2i", 0.0893, 0.9891, 0.2991], ["H", "2i", 0.0469, 0.9161, 0.0923], ["H", "2i", 0.0883, 0.159, 0.546], ["H", "2i", 0.097, 0.1909, 0.8014], ["H", "2i", 0.1819, 0.9226, 0.5733], ["H", "2i", 0.1685, 0.7794, 0.8969], ["H", "2i", 0.2443, 0.6863, 0.362], ["H", "2i", 0.2954, 0.9499, 0.9375], ["H", "2i", 0.3113, 0.878, 0.7841], ["H", "2i", 0.3347, 0.7162, 0.133], ["H", "2i", 0.3776, 0.8553, 0.3926], ["H", "2i", 0.4521, 0.9008, 0.1587], ["H", "2i", 0.4625, 0.3233, 0.7749], ["Br", "2i", 0.0974, 0.5229, 0.6685], ["Br", "2i", 0.2512, 0.3402, 0.0547], ["Br", "2i", 0.4215, 0.2941, 0.3958]], "relaxed_in": "r²SCAN+rVV10", "starting_structure": "a measured one from the Crystallography Open Database"}, "ground_state": {"method": "r²SCAN+rVV10", "program": "dft", "energy_above_hull_meV_per_atom": 3, "magnetic_order": "none"}, "notes_on_the_results": {"notes": ["By Löwdin's projections, Br1's p orbital along the axis of Vzz holds 1.57 electrons, and the two across it 1.91 each on average; Br2's p orbital along the axis of Vzz holds 1.55 electrons, and the two across it 1.91 each on average; Br3's p orbital along the axis of Vzz holds 1.57 electrons, and the two across it 1.91 each on average. These counts move charge from anions to cations, so they compare only between sites with like neighbours, and to about 0.03 electron. In our tests such counts followed large changes of a gradient, but not always those of about 10%.", "Where the asymmetry is near 1, Vzz's sign and axis say little."]}, "run_times": {"this_property": ["r²SCAN+rVV10 single point with electric field gradients (44 atoms, 75 k-points): 17 s on 16 vCPUs (AMD EPYC).", "r²SCAN+rVV10 single point (44 atoms, 75 k-points): 30 s on 16 vCPUs (AMD EPYC).", "Together these used 13 vCPU-minutes."]}}